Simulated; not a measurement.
{"formula": "ZrGeTe3Se", "space_group": "Cmc2_1", "property": "band gap under pressure", "method": {"name": "r²SCAN+rVV10, from cells of slightly less and more volume with the shape and atoms relaxed, at 0 K", "program": "dft", "known_error": "In our tests of r²SCAN on nine mostly stiff crystals without moments, the gap's dE/d ln V was on average 1.0 eV from the measured one and its dE/dP 7 meV per GPa, though a soft crystal's error per GPa can be many times that."}, "notes": ["Its molecules, chains or layers are only weakly bound to one another, so the modulus, and any slope per GPa, is rough.", "The slopes leave out spin–orbit coupling, which can change them.", "The remaining notes are on the crystal's structure and ground state.", "Without spin–orbit coupling, a narrow gap in r²SCAN+rVV10 of a compound of Sb, Te, Hg or Tl can be too wide as well as too narrow."], "values": {"gap_slope_with_pressure_meV_per_GPa": -164, "gap_slope_with_log_volume_eV": 3.62, "least_direct_gap_slope_with_log_volume_eV": 3.07, "hydrostatic_bulk_modulus_GPa": 22.2}, "structure": {"cell": {"a": 3.949, "b": 16.82, "c": 10.538}, "sites": [["Zr", "4a", 0, 0.1559, 0], ["Ge", "4a", 0, 0.275, 0.1925], ["Te", "4a", 0, 0.1196, 0.7156], ["Te", "4a", 0, 0.3918, 0.7002], ["Te", "4a", 0, 0.4756, 0.4779], ["Se", "4a", 0, 0.2392, 0.4211]], "relaxed_in": "r²SCAN+rVV10", "starting_structure": "a calculated one from the Open Quantum Materials Database"}, "ground_state": {"method": "r²SCAN+rVV10", "program": "dft", "energy_above_hull_meV_per_atom": 6, "band_gap_eV": 0.61, "band_gap_with_spin_orbit_eV": 0.55, "magnetic_order": "none"}, "notes_on_the_results": {"notes": ["With 2% less and more volume (steps of 0.02 in ln V), and the shape and atoms relaxed, the pressure changes by +0.48 and −0.40 GPa, which is a bulk modulus of 22.2 GPa. Each 1% of volume changes a by 0.12%, b by 0.84% and c by 0.04%.", "The r²SCAN+rVV10 gap changes by −73 meV when squeezed and by +72 meV when stretched, so dE/d ln V is 3.62 eV and dE/dP is −163.5 meV per GPa.", "The least direct gap changes by −63 meV when squeezed and by +60 meV when stretched, so its dE/d ln V is 3.07 eV and its dE/dP is −138.6 meV per GPa."]}, "run_times": {"this_property": ["r²SCAN+rVV10 relaxation in a fixed cell, 6 runs (12 atoms, 120 k-points): from 14 s (1 step) to 38 s (6 steps) on 16 vCPUs (AMD EPYC), summing to 2.7 min.", "r²SCAN+rVV10 single point with band energies, 3 runs (12 atoms, 81 k-points, bands at 55 k-points): 17 to 21 s each on 16 vCPUs (AMD EPYC), summing to 58 s.", "Together these used 59 vCPU-minutes."]}}